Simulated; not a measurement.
{"formula": "Sr2Ag3AuIn4", "space_group": "P-4m2", "property": "relaxed structure and formation energy", "method": {"name": "r²SCAN", "program": "dft", "known_error": "On alloys and other crystals with few anions or none in our tests, it missed measured formation enthalpies by 0.05 eV per atom and volumes by 1.5% on average. Its competing phases and elements may have used any of our builds. Put on one zero, their energies agreed within 0.13 meV per atom in nine of ten, but about one magnetic run in fifty ended in another state."}, "notes": ["A learned potential took the relaxation's first steps, and DFT finished it. No distortion of lower symmetry was looked for, except any that an order of spins or orbitals brings, so the crystal may be unstable against one.", "The values with spin–orbit coupling rest on a further run, with no atom moved. All the others leave it out.", "The hull is built from a list of measured and predicted phases of these elements, in the same method. Most of those were relaxed by a learned potential and then loosely by DFT, which in a few left the potential's cell as it was.", "In our tests the cohesive energies of 22 transition metals missed by 0.4 eV per atom on average, and a compound carries its elements' errors in proportion.", "The states at the Fermi level are averaged over about 0.1 eV.", "A label such as Ag1 counts that element's sites, in the structure's order.", "The formation energy is relative to fcc Sr (ferromagnetic in r²SCAN, unlike the real metal; the moments lower that metal by about 8 meV per Sr atom), fcc Ag, fcc Au and tetragonal In.", "Our list of phases has no other structure of this formula, so none was compared."], "values": {"formation_energy_eV_per_atom": -0.4, "energy_above_hull_meV_per_atom": 43, "cohesive_energy_eV_per_atom": 2.92, "band_gap_eV": 0.0, "states_at_fermi_level_per_eV_per_atom": 0.44, "unenhanced_sommerfeld_coefficient_mJ_per_K2_per_mol_of_atoms": 1.05, "density_g_per_cm3": 7.57, "volume_Å3_per_atom": 25.35, "magnetic_order": "none", "formation_energy_with_spin_orbit_eV_per_atom": -0.405, "band_gap_with_spin_orbit_eV": 0.0, "states_at_fermi_level_with_spin_orbit_per_eV_per_atom": 0.44, "dimensions_of_bonding": 3, "is_polar": false, "nearest_neighbours_Å": {"Ag–In": 2.73, "Au–In": 2.75, "Sr–In": 3.58}, "neighbours": {"Sr": "8 In (4 at 3.58 and 4 at 3.78 Å), 6 Ag (4 at 3.59 and 2 at 3.65 Å) and 2 Au at 3.65 Å", "Ag1": "4 In at 2.75 Å, 4 Au at 3.32 Å and 4 Sr at 3.65 Å [distorted cuboctahedron]", "Ag2": "5 In (1 at 2.73 and 4 at 2.83 Å) and 4 Sr at 3.59 Å", "Au": "4 In at 2.75 Å, 4 Ag at 3.32 Å and 4 Sr at 3.65 Å [distorted cuboctahedron]", "In1 and In2": "4 Ag at 2.83 Å, 4 In at 3.32 Å and 4 Sr at 3.78 Å [distorted cuboctahedron]", "In3": "3 Ag (1 at 2.73 and 2 at 2.75 Å), 2 Au at 2.75 Å and 4 Sr at 3.58 Å"}, "lowest_mixture_of_other_formulas": [{"formula": "SrIn2", "space_group": "P6_3/mmc", "share_of_atoms": 0.4, "formation_energy_eV_per_atom": -0.621, "structure_is_from": "the Materials Project"}, {"formula": "Sr2Au3In4", "space_group": "P-62m", "share_of_atoms": 0.3, "formation_energy_eV_per_atom": -0.649, "structure_is_from": "the Materials Project"}, {"formula": "Ag", "share_of_atoms": 0.3}], "energy_above_that_mixture_meV_per_atom": 43}, "structure": {"cell": {"a": 4.695, "c": 11.502}, "sites": [["Sr", "2g", 0, 0.5, 0.2427], ["Ag", "1a", 0, 0, 0], ["Ag", "2g", 0, 0.5, 0.6379], ["Au", "1b", 0.5, 0.5, 0], ["In", "1c", 0.5, 0.5, 0.5], ["In", "1d", 0, 0, 0.5], ["In", "2g", 0, 0.5, 0.8748]], "relaxed_in": "r²SCAN", "before_relaxation": {"source": "a calculated one from the Alexandria database", "space_group": "P-4m2", "cell": {"a": 4.71, "c": 11.75}, "sites": [["Sr", "2g", 0, 0.5, 0.245], ["Ag", "1a", 0, 0, 0], ["Ag", "2g", 0, 0.5, 0.6394], ["Au", "1b", 0.5, 0.5, 0], ["In", "1c", 0.5, 0.5, 0.5], ["In", "1d", 0, 0, 0.5], ["In", "2g", 0, 0.5, 0.8725]]}}, "notes_on_the_results": {"notes": ["No lower state came from starting with parallel spins."]}, "run_times": {"relaxation_and_ground_state": ["The learned potential PET-MAD, first guess at the structure, which DFT may not use (10 atoms): 9 s on 4 vCPUs (Intel Xeon).", "r²SCAN single point, 5 runs (10 atoms): from 15 s (128 k-points, light settings) to 30 s (384 k-points) on 4 vCPUs (AMD EPYC), summing to 1.8 min.", "r²SCAN relaxation (10 atoms, 144 k-points, 4 steps): 40 s on 4 vCPUs (Intel Xeon).", "r²SCAN relaxation (10 atoms, 384 k-points, 5 steps): 24 s on 16 vCPUs (Intel Xeon).", "r²SCAN single point with band energies (10 atoms, 196 k-points, bands at 101 k-points): 16 s on 16 vCPUs (AMD EPYC).", "r²SCAN single point with density of states (10 atoms, 72 k-points, 576-point k-mesh for the density of states): 25 s on 4 vCPUs (AMD EPYC).", "r²SCAN+SOC single point with density of states (10 atoms, 72 k-points, 576-point k-mesh for the density of states): 39 s on 16 vCPUs (AMD EPYC).", "Together these used 33 vCPU-minutes."]}}